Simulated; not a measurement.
{"formula": "La4Al2O9", "space_group": "P2_1/c", "property": "point defect", "of": {"defect": "interstitial La"}, "method": {"name": "HSE06 supercell at one k-point, with the atoms held where r²SCAN left them after a search in PBEsol, and corrected for its size", "program": "VASP 6.6.1, with our DFT code for the band gap and the permittivities, and pydefect 0.10.1 for the correction"}, "notes": ["Charges from +3 to −1 were calculated, in a supercell of 120 atoms whose images lie 11.5 Å apart. There, at one mean-value k-point, away from Γ, VASP relaxed 13 defect structures with PBEsol, and then, with r²SCAN, the best at each charge that the defect held. A relaxation stops, often at its first step in the second functional, once it is predicted to gain under 4 meV more in the first or 8 meV in the second, and that gain is counted. One that runs out of steps may have up to 50 meV left. The size correction (after Kumagai and Oba) uses a static permittivity of 13.2 to 17.8 by axis.", "VASP then ran HSE06 on five of the defect's structures and on the perfect cell, with the atoms held. Those are the states that were stable in r²SCAN or might become so, with any other spin that lay lowest in PBEsol but that neither of the two could hold, and the hybrid hasn't tested any other charge. The valence-band top is the perfect cell's highest level, moved by r²SCAN's step from its k-point to the true top, and the gap of 5.7 eV is HSE06's by our DFT code.", "Where La has a partly filled d or f shell, its levels are less sure, since its structures and spins come from semilocal functionals, and a hybrid too can misplace such a shell. Much of the conduction-band bottom lies on La, whose 4f levels r²SCAN misplaces, so the defect's levels are less sure than usual.", "Each charge's spin was chosen at a k-point that splits degenerate levels, and in PBEsol unless another came close there, so a higher one may be the true one. Only its likeliest places were calculated, so a lower one may have been missed. Only the nearest neighbours are listed, so longer bonds may be left out.", "The remaining notes are on the crystal's structure and ground state.", "The gap in r²SCAN is typically 20 to 30% too narrow, by our tests."], "caution": "Some of these results are doubtful; see the notes after them.", "structure": {"cell": {"a": 7.946, "b": 11.087, "c": 11.449, "beta": 109.82}, "sites": [["La", "4e", 0.0246, 0.0943, 0.2922], ["La", "4e", 0.1667, 0.6256, 0.5737], ["La", "4e", 0.3369, 0.1262, 0.9173], ["La", "4e", 0.4721, 0.5811, 0.188], ["Al", "4e", 0.1503, 0.1937, 0.6229], ["Al", "4e", 0.2721, 0.6957, 0.8689], ["O", "4e", 0.0633, 0.7392, 0.8778], ["O", "4e", 0.0703, 0.0079, 0.8981], ["O", "4e", 0.1374, 0.2284, 0.4708], ["O", "4e", 0.2029, 0.0445, 0.6748], ["O", "4e", 0.2694, 0.7172, 0.2388], ["O", "4e", 0.281, 0.2156, 0.2471], ["O", "4e", 0.279, 0.5443, 0.8268], ["O", "4e", 0.4146, 0.7336, 0.0172], ["O", "4e", 0.4252, 0, 0.1064]], "relaxed_in": "r²SCAN", "starting_structure": "a calculated one from the Materials Project"}, "values": {"host_band_gap_eV": 5.71, "stable_charges": [3, 2, 1, 0, -1], "transition_levels": [{"charges": "+3/+2", "above_valence_band_eV": 4.26, "below_conduction_band_eV": 1.45}, {"charges": "+2/+1", "above_valence_band_eV": 4.75, "below_conduction_band_eV": 0.97}, {"charges": "+1/0", "above_valence_band_eV": 5.14, "below_conduction_band_eV": 0.58}, {"charges": "0/-1", "above_valence_band_eV": 5.48, "below_conduction_band_eV": 0.23}]}, "ground_state": {"method": "r²SCAN", "program": "our DFT code", "energy_above_hull_meV_per_atom": 12, "magnetic_order": "none"}, "notes_on_the_results": {"notes": ["As the Fermi level rises through the gap, the defect's charge goes from +3 to +2, then +1, then 0, then −1. (+3/+2) lies 4.26 eV above the valence-band top and 1.45 eV below the conduction-band bottom. (+2/+1) lies 4.75 eV above the valence-band top and 0.97 eV below the conduction-band bottom. (+1/0) lies 5.14 eV above the valence-band top and 0.58 eV below the conduction-band bottom. (0/−1) lies 5.48 eV above the valence-band top and 0.23 eV below the conduction-band bottom.", "Counting from the valence-band top, the study from r²SCAN's energies, in the same gap, has (+3/+2) at 4.16 eV; (+2/+1) at 4.64 eV; (+1/0) at 5.08 eV; (0/−1) at 5.37 eV.", "At a charge of +3, it has 6 O at 2.32 to 2.69 Å, and one La atom has moved 0.9 Å away from it. At a charge of +2, with one unpaired electron and 86% of the atoms' spin on two La, it has 6 O at 2.40 to 2.74 Å, and one La atom has moved 0.8 Å away from it. At a charge of +1, with two unpaired electrons and 86% of the atoms' spin on three La, it has 6 O at 2.42 to 2.76 Å, and one La atom has moved 0.8 Å away from it. At a charge of 0, with one unpaired electron and 72% of the atoms' spin on two La, it has 6 O at 2.44 to 2.78 Å, and one La atom has moved 0.8 Å away from it. At a charge of −1, with two unpaired electrons and 59% of the atoms' spin on two La, it has 6 O at 2.51 to 2.81 Å and 1 La at 3.03 Å, and one La atom has moved 0.8 Å away from it.", "HSE06 often makes so wide a gap too narrow, by a few tenths of an eV or, in the widest, by over 2 eV, so levels may lie further from one edge or both than is given, and one just inside the true gap may be missed."], "on_the_method": {"known_error": "This sort of defect wasn't checked systematically, but donors' levels deeper than 0.1 eV were 0.3 eV from measured ones on average, and anion vacancies' 0.5 eV."}}, "run_times": {"this_property": ["Our DFT code, r²SCAN single point (60 atoms, 12 k-points): 15 s on 16 vCPUs (AMD EPYC).", "Our DFT code, HSE06 single point with band energies (60 atoms, 6 k-points, bands at 1 k-point): 7.9 min on 32 vCPUs (AMD EPYC).", "Our DFT code, r²SCAN single point with band energies (60 atoms, 24 k-points, bands at 4 k-points): 22 s on 16 vCPUs (AMD EPYC).", "Our DFT code, r²SCAN DFPT Γ-point phonons, permittivity and Born charges with their ground state (60 atoms, 12 k-points, further k-points of its own for the field's response): 6.8 min on 16 vCPUs (AMD EPYC).", "pydefect, finite-size charge corrections, 21 runs: 2 to 3 s each on 4 vCPUs, summing to 47 s.", "Its runs, timed or not, include those on the perfect crystal, and the semilocal search for the defect's structures."]}}